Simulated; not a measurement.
{"material": "amorphous Sb₄₅Se₅₅", "family": "infrared chalcogenide glasses", "design": {"base": "Se", "second": "Sb", "second_percent": 45, "third": null, "third_percent": 0, "fourth": null, "fourth_percent": 0}, "nominal_atomic_percent": {"Sb": 45.0, "Se": 55.0}, "method": "A learned potential (a NEP) cooled 6 melts of about 100 atoms (starting temperature 1200 K) at 0.7 to 2.1 K/ps, under 0.3 GPa, and another, PET-MAD, annealed them. r²SCAN+rVV10 then relaxed each glass's atoms and volume at 0 K. The melts were cooled under a load, which was chosen to bring six trial glasses near their measured densities. So fast a quench leaves more disorder than a real glass has, and the composition may really crystallise or unmix. VASP then calculated the cells in r²SCAN+rVV10 at one k-point, without spin. A cell counts as relaxed if no force is over 0.15 eV/Å. A learned potential proposes how the ions follow a strain or a field, and directions in which it slides are pinned. That can leave one cell's modulus a fifth too high. The moduli are Voigt's averages, an upper bound. Neighbours are counted within 0.4 Å of the sum of their covalent radii but not across four-membered rings, and their means are over the atoms. The mean bond length averages each kind of bond's median. The formation energy is from the elements' crystals and molecules, whose runs had their own cutoff and k-meshes, with no correction. The electrons' responses are plain r²SCAN's. The spectrum is of independent electrons on a finer mesh, with the empty bands raised by HSE06's shift. Tauc's line is fitted where α is 100,000 to 400,000 per cm. The index is at 1550 nm, from that spectrum alone. The index leaves out the defects' absorption, below the Tauc gap or under 0.25 eV in r²SCAN. A nearly gapless cell's index can be a fifth from the others'.", "check_against_measurements": {"summary": "Against measurements on chalcogenide films and glasses, this method's mean error, and its root-mean-square error in a change, were: density 3% low and 4% (32 cases, and 1 with no value); Young's modulus 14% low and 20% (32 cases); index 7% high and 11% (18 cases); dielectric constant κ 4% high and 24% (8 cases, and 2 with no value); Tauc gap 22% low and 29% (27 cases). Over amorphous materials of all sorts, they were 1% high and 2% for 50 bond lengths, and 1% high and 13% for 53 coordination numbers. Between like materials the Tauc gap did no better than predicting no change. There were too few cases to judge dielectric constant κ. No formation energy or thermal conductivity was compared.", "properties": {"density": {"bar": "met", "least_change_taken_as_resolved": "10%"}, "Young's modulus": {"bar": "missed, with an error in a change of 20%, against a bar of 13% and 44% for predicting no change", "least_change_taken_as_resolved": "22%"}, "refractive index": {"bar": "missed, with an error in a change of 11%, against a bar of 3.5% and 22% for predicting no change", "least_change_taken_as_resolved": "13%"}, "mean bond length": {"bar": "missed, with an error in a change of 2.7% among films, against a bar of 2% and 22% for predicting no change", "least_change_taken_as_resolved": "4%"}, "mean coordination number": {"bar": "missed, with an error in a change of 13% (15% among films), against a bar of 10% and 69% for predicting no change", "least_change_taken_as_resolved": "17%"}}, "failed": {"Tauc gap, between like materials": "an error in a change of 29%, against a bar of 9% and 24% for predicting no change"}}, "remarks": ["Tauc's line is fitted to the cells' mean r²SCAN spectrum of independent electrons, raised by that much, where α is 100,000 to 400,000 cm⁻¹."], "density_g_per_cm3": {"mean": 5.269, "standard_error": 0.049, "cells": 6}, "youngs_modulus_gpa": {"mean": 18.955, "standard_error": 1.334, "cells": 6}, "refractive_index": {"mean": 3.527, "standard_error": 0.066, "cells": 4}, "static_dielectric_constant": {"mean": 25.497, "standard_error": 0.688, "cells": 4}, "tauc_gap_ev": {"mean": 1.121, "standard_error": 0.056, "cells": 4}, "mean_coordination": {"mean": 2.57, "standard_error": 0.014, "cells": 6}, "mean_bond_length_angstrom": {"mean": 2.669, "standard_error": 0.004, "cells": 6}, "formation_energy_ev_per_atom": {"mean": -0.155, "standard_error": 0.003, "cells": 6}, "reuss_lower_bound_on_youngs_modulus_gpa": 15.927, "neighbours": {"Sb": {"Sb": {"number": 0.556, "median_distance_angstrom": 2.935}, "Se": {"number": 2.578, "median_distance_angstrom": 2.641}}, "Se": {"Sb": {"number": 2.109, "median_distance_angstrom": 2.641}}}, "spectrum": {"note": "Near and below the gap it includes the defect states that so fast a quench leaves.", "photon_energy_ev": [0.1, 0.6, 1.1, 1.6, 2.1, 2.6, 3.1, 3.6, 4.1], "epsilon_2": [0.0, 0.04, 0.901, 3.827, 8.19, 12.505, 15.201, 15.303, 13.845]}, "notes_on_the_results": {"remarks": ["1 of the 6 melts showed Bragg peaks at first, and ended amorphous only when cooled again, faster.", "HSE06's highest filled and lowest empty levels at Γ, which may be a defect's, lie 1.22, 0.71, 1.14, 1.25 eV apart in the cells. It puts the six levels on each side of the gap 0.35 eV further apart, on average, than r²SCAN does.", "The cells' own indices are 3.459, 3.713, 3.504, 3.426, and those cells' mean density is 5.282 g/cm³."]}, "run_times": ["melt and quench on a learned NEP in LAMMPS, and an anneal on PET-MAD-S 1.6, 6 runs (98 to 102 atoms): 977 to 1,271 s each on 4 vCPUs (AMD EPYC).", "r²SCAN+rVV10 relaxation in VASP, 6 runs (98 to 102 atoms): 710 to 2,126 s each on 16 vCPUs (AMD EPYC, Intel Xeon).", "r²SCAN response to a field in VASP, 4 runs (98 to 102 atoms): 1,260 to 3,046 s each on 16 vCPUs (AMD EPYC, Intel Xeon).", "r²SCAN+rVV10 force constants in VASP, 4 runs (98 to 102 atoms): 444 to 762 s each on 16 vCPUs (AMD EPYC, Intel Xeon).", "r²SCAN+rVV10 elastic constants in VASP, 6 runs (98 to 102 atoms): 619 to 2,160 s each on 16 vCPUs (AMD EPYC, Intel Xeon).", "HSE06 levels in VASP, 4 runs (98 to 102 atoms): 170 to 281 s each on 16 vCPUs (AMD EPYC).", "r²SCAN optical spectrum in VASP, 4 runs (98 to 102 atoms): 581 to 707 s each on 16 vCPUs (AMD EPYC)."]}